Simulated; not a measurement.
{"formula": "Sc3Hf3MnSb2", "space_group": "P-62m", "property": "Bader charges", "method": {"name": "r²SCAN, with Bader's analysis of the density", "program": "our DFT code", "known_error": "In our tests on over 100 crystals, our DFT code's and VASP's mean charges of an element differed by 0.01 e in the median, and by about 0.3 e at most, in perchlorates, where our DFT code's match a calculation with all the electrons."}, "notes": ["A Bader charge is not an oxidation state: in a salt it's usually smaller, and in an alloy it also counts how the atoms share the space.", "Our own script averages the atoms' charges, and gives any maximum of the density on a bond between two like atoms of a non-metal or metalloid to those atoms.", "Electrons between the atoms, as in an electride, count as an atom's unless the density has a maximum there.", "The values leave out spin–orbit coupling.", "The remaining notes are on the crystal's structure and ground state.", "r²SCAN can give a metal moments that are too large, or that the real one lacks, and can choose the wrong order."], "values": {"mean_charges_e": {"Sc": 1.43, "Hf": 0.65, "Mn": -2.35, "Sb": -1.95}, "mean_basin_volumes_Å3": {"Sc": 12.9, "Hf": 20.7, "Mn": 25.8, "Sb": 35.8}}, "structure": {"cell": {"a": 7.618, "c": 3.949}, "sites": [["Sc", "3f", 0.3959, 0, 0], ["Hf", "3g", 0.7693, 0, 0.5], ["Mn", "1a", 0, 0, 0], ["Sb", "2d", "1/3", "2/3", 0.5]], "relaxed_in": "r²SCAN", "starting_structure": "a calculated one from the Open Quantum Materials Database"}, "ground_state": {"method": "r²SCAN", "program": "our DFT code", "energy_above_hull_meV_per_atom": 50, "magnetic_order": "ferromagnetic"}, "run_times": {"this_property": ["Our DFT code, r²SCAN single point with Bader charges (9 atoms, 624 k-points, spin-polarised): 4.0 min on 4 vCPUs (AMD EPYC)."]}}